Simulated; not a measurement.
{"formula": "Y4RhSb", "space_group": "P2_1/m", "property": "orbital make-up of the electronic states", "method": {"name": "r²SCAN, with Löwdin's projections of the states", "program": "our DFT code", "known_error": "In our tests on 61 crystals, our DFT code and VASP agreed within 0.05 eV on a centre and 1 point on a share nine times in ten, but another choice of orbitals often changes a share by 10 to 60% of itself, and typically moves a centre by 0.1 eV, or by 0.3 for an early metal's d and 0.7 for a metal's p."}, "notes": ["Our DFT code projects the states on free atoms' orbitals, made orthogonal by Löwdin's method, and our own script averages over energy, so counts and shares are approximate.", "A shell's centre is the mean energy of the middle 80% of its filled states, over all its element's atoms, and its marks are the means around their 10% and 90% points. Its count includes its share of the bonds, so a formally empty shell has one too.", "Energies are from the Fermi level, and states are counted down to −12 eV, or −17 for Y 4d, Sb 5s and Sb 5p. A shell may have gaps between its marks, so its centre is a mean and needn't be a level. Weight in a distant band can pull a mark far out, and the centre too.", "Densities of states are of both spins, and are converged to about 5%, except beside narrow peaks and in dips. Those at the Fermi level are averaged over about 0.1 eV, so beside a steep edge they take in its tail.", "The rest of the states lies in shells that aren't named, such as most elements' outer s, or in no orbital, as between the atoms. Most metals' empty p shells aren't projected on, so their neighbours' counts and shares take in part of that weight.", "The d shell of Y is wide enough to take in part of the neighbours' states, so its weight in the filled states and at the Fermi level can be too high.", "These states are calculated without spin–orbit coupling, which would split Sb 5p."], "structure": {"cell": {"a": 6.147, "b": 6.604, "c": 8.575, "beta": 109.6}, "sites": [["Y", "2e", 0.0626, 0.25, 0.4009], ["Y", "2e", 0.1001, 0.25, 0.8882], ["Y", "4f", 0.4936, 0.5005, 0.2925], ["Rh", "2e", 0.7691, 0.25, 0.572], ["Sb", "2e", 0.6986, 0.25, 0.0452]], "relaxed_in": "r²SCAN", "starting_structure": "a calculated one from the Alexandria database"}, "values": {"filled_shells": {"Y 4d": {"electrons_per_atom": 2.0, "centre_eV": -1.7, "lower_mark_eV": -4.0, "upper_mark_eV": -0.2}, "Rh 4d": {"electrons_per_atom": 8.4, "centre_eV": -2.65, "lower_mark_eV": -3.1, "upper_mark_eV": -2.1}, "Sb 5s": {"electrons_per_atom": 1.5, "centre_eV": -9.75, "lower_mark_eV": -10.1, "upper_mark_eV": -8.0}, "Sb 5p": {"electrons_per_atom": 3.9, "centre_eV": -2.97, "lower_mark_eV": -4.2, "upper_mark_eV": -1.6}}, "states_at_the_fermi_level_per_eV_per_atom": 0.8, "mean_states_per_eV_per_atom_in_ranges_from_the_fermi_level": {"−1.5 to 0 eV": 0.64, "−0.3 to 0 eV": 0.94, "0 to 0.3 eV": 0.8, "0 to 1.5 eV": 0.88}, "shares_at_the_fermi_level_percent": {"Y 4d": 76, "Rh 4d": 4, "Sb 5p": 3, "Sb 5s": 1, "the rest": 16}, "states_at_the_fermi_level_per_eV_per_atom_of_its_element": {"Y 4d": 0.91, "Rh 4d": 0.19, "Sb 5s": 0.024, "Sb 5p": 0.14}}, "ground_state": {"method": "r²SCAN", "program": "our DFT code", "energy_above_hull_meV_per_atom": 78, "magnetic_order": "none"}, "notes_on_the_results": {"notes": ["Within 1.5 eV of the Fermi level the density of states, per eV and atom and averaged over about 0.1 eV, is highest (1.13) at +0.70 eV. Within 1.5 eV of the Fermi level it is lowest (0.30) at the lower end of that range."]}, "run_times": {"this_property": ["Our DFT code, r²SCAN single point with density of states (12 atoms, 180 k-points, 960-point k-mesh for the density of states): 52 s on 16 vCPUs (AMD EPYC)."]}}